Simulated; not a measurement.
{"formula": "Ca2Pd3AuIn2", "space_group": "P3m1", "property": "plasma frequency and Fermi velocity", "method": {"name": "r²SCAN", "program": "The DFT code and BoltzTraP2 26.3.1", "known_error": "In our tests on 28 metals, its plasma frequencies missed the measured ones by 13% in the median and were mostly too high, most of all in the magnets Fe and FeSn, at 1.7 and 2.6 times the measured."}, "notes": ["BoltzTraP2 interpolated the bands from 396 irreducible k-points. The sums over the Fermi surface are at 300 K, without spin–orbit coupling. The plasma frequency is Drude's, unscreened. All electrons are taken to have one mean free path λ, which isn't calculated. Correlations that make electrons heavier are left out."], "structure": {"cell": {"a": 4.62, "c": 9.059}, "sites": [["Ca", "1a", 0, 0, 0], ["Ca", "1b", "1/3", "2/3", 0.4947], ["Pd", "1a", 0, 0, 0.3274], ["Pd", "1a", 0, 0, 0.6617], ["Pd", "1b", "1/3", "2/3", 0.1679], ["Au", "1b", "1/3", "2/3", 0.8384], ["In", "1c", "2/3", "1/3", 0.2492], ["In", "1c", "2/3", "1/3", 0.7321]], "relaxed_in": "r²SCAN", "starting_structure": "a calculated one from the Open Quantum Materials Database"}, "values": {"plasma_frequency_eV": 5.53, "rms_fermi_velocity_1e5_m_per_s": 7.35, "resistivity_times_mean_free_path_1e-16_ohm_m2": 12.8, "lowest_plasma_frequency_eV": 4.26, "highest_plasma_frequency_eV": 6.07, "resistivity_times_mean_free_path_along_best_axis_1e-16_ohm_m2": 10.8, "resistivity_times_mean_free_path_along_worst_axis_1e-16_ohm_m2": 19.8}, "ground_state": {"method": "r²SCAN", "program": "dft", "energy_above_hull_meV_per_atom": 35, "magnetic_order": "none"}, "notes_on_the_results": {"notes": ["The plasma frequency is 6.07 eV in the ab plane and 4.26 along c, with a root mean square of 5.53. On their own k-mesh, these sums have 0.45 states per eV and atom at the Fermi level.", "The resistivity times λ is 10.8 × 10⁻¹⁶ Ω m² in the ab plane and 19.8 along c, with a harmonic mean of 12.8."]}, "run_times": {"this_property": ["r²SCAN single point with band energies (8 atoms, 375 k-points, bands at 58 k-points): 24 s on 4 vCPUs (AMD EPYC).", "r²SCAN single point with band energies, 4 runs (8 atoms, 375 k-points): from 13 s (bands at 161 k-points) to 24 s (bands at 396 k-points) on 16 vCPUs (AMD EPYC), summing to 77 s.", "BoltzTraP2, band interpolation and Boltzmann transport, 3 runs (8 atoms, 5 bands): from 12 s (161 irreducible k-points) to 16 s (396 irreducible k-points) on 4 vCPUs (AMD EPYC), summing to 41 s.", "Together these used 25 vCPU-minutes."]}}